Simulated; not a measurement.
{"formula": "Sr2Al6O11", "space_group": "Pnnm", "property": "lattice thermal conductivity", "of": {"temperature_K": 300}, "method": {"name": "the phonons' Boltzmann equation with three-phonon, four-phonon and isotope scattering, and wave-like tunnelling between branches, on forces from r²SCAN", "program": "The DFT code, phono3py 4.13 and FourPhonon 1.3, with our own scripts for the force constants", "known_error": "Our test against measurement left out runs that failed such a check."}, "notes": ["An element's sites are numbered in the order in which the structure lists them.", "Wavevectors q are in the reciprocal axes of the conventional cell.", "The remaining notes are on the crystal's structure and ground state.", "The gap in r²SCAN is typically 20 to 30% too narrow, by our tests."], "caution": "Some of these results are doubtful; see the notes after them.", "structure": {"cell": {"a": 4.883, "b": 21.936, "c": 8.404}, "sites": [["Sr", "4g", 0.0392, 0.1545, 0], ["Sr", "4g", 0.3818, 0.6386, 0], ["Al", "2a", 0, 0, 0], ["Al", "2c", 0, 0.5, 0], ["Al", "4e", 0, 0, 0.3331], ["Al", "8h", 0.0085, 0.4256, 0.321], ["Al", "8h", 0.1191, 0.286, 0.2054], ["O", "4g", 0.062, 0.2966, 0], ["O", "4g", 0.3294, 0.4551, 0], ["O", "4g", 0.3267, 0.0558, 0], ["O", "8h", 0.0033, 0.6537, 0.3187], ["O", "8h", 0.0246, 0.7843, 0.2629], ["O", "8h", 0.1504, 0.9513, 0.163], ["O", "8h", 0.1773, 0.5482, 0.1583]], "relaxed_in": "r²SCAN", "starting_structure": "a measured one from the Crystallography Open Database"}, "values": {"conductivity_W_per_m_K": null}, "ground_state": {"method": "r²SCAN", "program": "dft", "energy_above_hull_meV_per_atom": 0, "magnetic_order": "none"}, "notes_on_the_results": {"notes": ["The conductivity isn't settled, since the mesh of phonons is too coarse for it.", "The solution itself came to 2.83 W/(m K), as a mean over directions. That and the figures below may be far off, and count as no values. The force constants were fitted to the forces in 36 randomly displaced supercells, with Born charges found by perturbation theory with r²SCAN.", "By direction, the solution came to 3.29 W/(m K) along a, 2.15 along b and 3.04 along c.", "The heat capacity is 2.39 MJ/(m³ K). In displacements as large as classical thermal motion's, the cubic forces are 14% of the harmonic ones. The strongest bonds set that figure, which says little of a loosely held atom. Over all the modes, most of which carry little heat, the phonons' widths are on average 2.0% of their frequencies. Four-phonon collisions make 13% of the scattering of those that carry the heat.", "Half of the heat is carried by phonons below 80 cm⁻¹, and nine tenths below 428, in a spectrum that reaches 965. Half is carried by free paths of over 6.4 nm, in modes that hold 1.1% of the heat capacity. Half is carried by phonons that are faster than 2.6 km/s, and half by those that live longer than 3.2 ps. These medians follow whichever modes still carry the heat, so more scattering can raise them.", "By frequency, in steps of 100 cm⁻¹ from zero, the shares of the heat are 53, 14, 10, 10, 6 and 3%, with 4% above 600. By branch, counted from the lowest at each wavevector, the first 6 carry 15, 17, 13, 2, 2 and 0%, and the other 222 together 52%.", "These are the 8 modes with the largest shares of the heat on this mesh of 45 wavevectors, each with its number of equivalent wavevectors, its frequency, speed and lifetime, and their joint share: branch 3 at q = (0, 1/3, 0), ×2, 34 cm⁻¹, 6.5 km/s, 25 ps, 6.4%; branch 2 at q = (1/5, 1/3, 0), ×4, 58 cm⁻¹, 3.7 km/s, 8.5 ps, 5.7%; branch 2 at q = (1/5, 0, 0), ×2, 59 cm⁻¹, 4.1 km/s, 8.7 ps, 4.2%; branch 1 at q = (0, 1/3, 0), ×2, 18 cm⁻¹, 3.6 km/s, 46 ps, 3.6%; branch 2 at q = (0, 1/3, 0), ×2, 22 cm⁻¹, 4.2 km/s, 32 ps, 3.4%; branch 3 at q = (0, 1/3, 1/3), ×4, 62 cm⁻¹, 3.0 km/s, 7.4 ps, 3.1%; branch 1 at q = (1/5, 0, 0), ×2, 56 cm⁻¹, 3.0 km/s, 12 ps, 3.0%; branch 1 at q = (1/5, 1/3, 0), ×4, 57 cm⁻¹, 2.6 km/s, 8.9 ps, 3.0%. The modes nearest Γ also stand for the longer waves that the mesh misses, so their shares, and those of the lowest frequencies, depend on the mesh.", "It would be 12% higher without four-phonon scattering, 2% higher with one isotope of each element, and the same by relaxation times, which treat every collision as resisting the flow. Tunnelling between modes gives 33% of it, or 0.94 W/(m K), which is left out of the shares of the heat above. In grains of 100 nm, whose walls scatter every phonon, it is 2.54 W/(m K), or 90% as much. Of the heat in those grains, tunnelling aside, half is carried below 118 cm⁻¹ and nine tenths below 456, and the lowest three branches carry 36%. With the bulk crystal's tunnelling, the conductivity within such a grain is 2.94 W/(m K) along a, 1.80 along b and 2.87 along c. Tunnelling isn't calculated again for the mean values without four-phonon scattering, with one isotope of each element and in grains, but is held at 0.94 W/(m K).", "By the fitted force constants, the lowest optical mode at Γ is 51 cm⁻¹, moving the atoms mostly along c, with 72% of its kinetic energy on Sr (48% on Sr2 and 25% on Sr1), 15% on O and 12% on Al (10% on Al5); and the lowest mode of the waves that double the cell, at q = (0, 1/2, 0), is 27 cm⁻¹, moving the atoms mostly along c, with 38% of its kinetic energy on Sr (21% on Sr2 and 17% on Sr1), 33% on O and 29% on Al. Under 40 cm⁻¹ the fit can be off by tens of cm⁻¹, and can hide a weak instability.", "A separate calculation of its harmonic spectrum, by frozen waves, found no imaginary mode at its own wavevectors."]}, "run_times": {"this_property": ["Drawing of randomly displaced supercells: 8 s on 4 vCPUs (AMD EPYC).", "r²SCAN single point, 40 runs: from 23 s (228 atoms, 2 k-points) to 84 s (304 atoms, 2 k-points) on 16 vCPUs (AMD EPYC), summing to 33 min.", "r²SCAN DFPT permittivity and Born charges with their ground state (76 atoms, 12 k-points, further k-points of its own for the field's response): 82 s on 16 vCPUs (AMD EPYC).", "phono3py and FourPhonon, phonon Boltzmann transport with three-phonon scattering and randomly sampled four-phonon processes, after a fit of force constants to given forces (76 atoms, 45 three-phonon q-points): 34 min on 16 vCPUs (AMD EPYC).", "Together these used 18 vCPU-hours."]}}